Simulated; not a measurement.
{"formula": "Y2Rh5SnB2", "space_group": "P4/mbm", "property": "electric field gradients and quadrupole couplings", "method": {"name": "r²SCAN", "program": "dft", "known_error": "In our tests on 74 crystals, 83 quadrupole couplings of various elements lay typically 10% from the measured ones, and within 25% four times in five, though small ones can be far off."}, "notes": ["The gradients are for atoms at rest. Vzz is the tensor's principal value of largest size. A coupling is the size of eQVzz/h, for the isotope's tabulated quadrupole moment Q (Stone, IAEA, INDC(NDS)-0833, 2021). A site's number counts its element's sites in the structure's order.", "Spin–orbit coupling is left out, which can move the gradients at and beside Sn. In our tests it moved some heavy elements' by next to nothing, and Bi's in Bi₂Se₃ by over half."], "caution": "Some of these results are doubtful; see the notes after them.", "structure": {"cell": {"a": 9.511, "c": 3.267}, "sites": [["Y", "4g", 0.1757, 0.6757, 0], ["Rh", "2c", 0, 0.5, 0.5], ["Rh", "8j", 0.0707, 0.2252, 0.5], ["Sn", "2a", 0, 0, 0], ["B", "4g", 0.3797, 0.8797, 0]], "relaxed_in": "r²SCAN", "starting_structure": "a calculated one from the Alexandria database"}, "values": {"sites": {"Y": {"Vzz_1e21_V_per_m2": 6.44, "asymmetry": 0.78}, "Rh1": {"Vzz_1e21_V_per_m2": -8.21, "asymmetry": 0.16}, "Rh2": {"Vzz_1e21_V_per_m2": -3.93, "asymmetry": 0.27}, "Sn": {"Vzz_1e21_V_per_m2": 12.4, "asymmetry": 0.0}, "B": {"Vzz_1e21_V_per_m2": -0.46, "asymmetry": 0.51, "Vzz_axis": "along c", "isotope": "11B", "quadrupole_coupling_size_MHz": 0.451, "highest_NQR_line_MHz": 0.235}}}, "ground_state": {"method": "r²SCAN", "program": "dft", "energy_above_hull_meV_per_atom": 0, "magnetic_order": "none"}, "notes_on_the_results": {"notes": ["By Löwdin's projections, B's p orbital along the axis of Vzz holds 0.88 electrons, and the two across it 0.83 each on average. These counts move charge from anions to cations, so they compare only between sites with like neighbours, and to about 0.03 electron. In our tests an imbalance of under 0.2 electron followed the gradient poorly.", "At Y, Rh1, Rh2 and Sn, a coarser mesh of k-points may change the gradient by up to a quarter, or by 0.04 × 10²¹ V/m² where it is small."]}, "run_times": {"this_property": ["r²SCAN single point with electric field gradients, 2 runs (20 atoms): 11 s (288 k-points) and 17 s (640 k-points) on 16 vCPUs (AMD EPYC).", "r²SCAN single point (20 atoms, 288 k-points): 16 s on 16 vCPUs (AMD EPYC).", "Together these used 12 vCPU-minutes."]}}